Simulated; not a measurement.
{"formula": "MgHf2Ir3", "space_group": "P4/mmm", "property": "orbital make-up of the electronic states", "method": {"name": "r²SCAN, with Löwdin's projections of the states", "program": "our DFT code", "known_error": "In our tests on 61 crystals, our DFT code and VASP agreed within 0.05 eV on a centre and 1 point on a share nine times in ten, but another choice of orbitals often changes a share by 10 to 60% of itself, and typically moves a centre by 0.1 eV, or by 0.3 for an early metal's d and 0.7 for a metal's p."}, "notes": ["Our DFT code projects the states on free atoms' orbitals, made orthogonal by Löwdin's method, and our own script averages over energy, so counts and shares are approximate.", "A shell's centre is the mean energy of the middle 80% of its filled states, over all its element's atoms, and its marks are the means around their 10% and 90% points. Its count includes its share of the bonds, so a formally empty shell has one too.", "Energies are from the Fermi level, and states are counted down to −12 eV, or −17 for Hf 5d. A shell may have gaps between its marks, so its centre is a mean and needn't be a level. Weight in a distant band can pull a mark far out, and the centre too.", "Densities of states are of both spins, and are converged to about 5%, except beside narrow peaks and in dips. Those at the Fermi level are averaged over about 0.1 eV, so beside a steep edge they take in its tail.", "The rest of the states lies in shells that aren't named, such as most elements' outer s, or in no orbital, as between the atoms. Most metals' empty p shells aren't projected on, so their neighbours' counts and shares take in part of that weight.", "These states are calculated without spin–orbit coupling, which would split Hf 5d and Ir 5d."], "caution": "The crystal's structure or ground state is in some doubt; see the notes after the results.", "structure": {"cell": {"a": 3.133, "c": 10.169}, "sites": [["Mg", "1a", 0, 0, 0], ["Hf", "2g", 0, 0, 0.3225], ["Ir", "1d", 0.5, 0.5, 0.5], ["Ir", "2h", 0.5, 0.5, 0.1651]], "relaxed_in": "r²SCAN", "starting_structure": "a calculated one from the Alexandria database"}, "values": {"filled_shells": {"Hf 5d": {"electrons_per_atom": 3.0, "centre_eV": -3.77, "lower_mark_eV": -5.8, "upper_mark_eV": -1.2}, "Ir 5d": {"electrons_per_atom": 8.1, "centre_eV": -3.34, "lower_mark_eV": -5.1, "upper_mark_eV": -1.7}}, "states_at_the_fermi_level_per_eV_per_atom": 0.36, "mean_states_per_eV_per_atom_in_ranges_from_the_fermi_level": {"−1.5 to 0 eV": 0.32, "−0.3 to 0 eV": 0.33, "0 to 0.3 eV": 0.45, "0 to 1.5 eV": 0.72}, "shares_at_the_fermi_level_percent": {"Ir 5d": 44, "Hf 5d": 34, "the rest": 22}, "states_at_the_fermi_level_per_eV_per_atom_of_its_element": {"Hf 5d": 0.37, "Ir 5d": 0.32}}, "ground_state": {"method": "r²SCAN", "program": "our DFT code", "energy_above_hull_meV_per_atom": 70, "magnetic_order": "none"}, "notes_on_the_results": {"notes": ["Within 1.5 eV of the Fermi level the density of states, per eV and atom and averaged over about 0.1 eV, is highest (0.99) at +1.25 eV. Within 1.5 eV of the Fermi level it is lowest (0.17) at −0.85 eV.", "The remaining notes are on the crystal's structure and ground state.", "Started from a learned potential's guess instead, DFT relaxes the crystal into another form, with space group P4/mmm and 16.67 Å³ per atom, which is 20 meV per atom lower, and which the energy above the hull doesn't count."]}, "run_times": {"this_property": ["Our DFT code, r²SCAN single point with density of states (6 atoms, 484 k-points, 3,087-point k-mesh for the density of states): 38 s on 4 vCPUs (AMD EPYC)."]}}